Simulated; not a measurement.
{"formula": "HfPd4In3", "space_group": "I4/mmm", "property": "Bader charges", "method": {"name": "r²SCAN, with Bader's analysis of the density", "program": "our DFT code", "known_error": "In our tests on over 100 crystals, our DFT code's and VASP's mean charges of an element differed by 0.01 e in the median, and by about 0.3 e at most, in perchlorates, where our DFT code's match a calculation with all the electrons."}, "notes": ["A Bader charge is not an oxidation state: in a salt it's usually smaller, and in an alloy it also counts how the atoms share the space.", "Our own script averages the atoms' charges, and gives any maximum of the density on a bond between two like atoms of a non-metal or metalloid to those atoms.", "Electrons between the atoms, as in an electride, count as an atom's unless the density has a maximum there.", "The values leave out spin–orbit coupling."], "values": {"mean_charges_e": {"Hf": 1.76, "Pd": -0.82, "In": 0.51}, "mean_basin_volumes_Å3": {"Hf": 13.4, "Pd": 19.1, "In": 16.8}}, "structure": {"cell": {"a": 4.652, "c": 12.958}, "sites": [["Hf", "2a", 0, 0, 0], ["Pd", "8g", 0, 0.5, 0.1223], ["In", "2b", 0, 0, 0.5], ["In", "4e", 0, 0, 0.2502]], "relaxed_in": "r²SCAN", "starting_structure": "a calculated one from the Alexandria database"}, "ground_state": {"method": "r²SCAN", "program": "our DFT code", "energy_above_hull_meV_per_atom": 17, "magnetic_order": "none"}, "run_times": {"this_property": ["Our DFT code, r²SCAN single point with Bader charges (8 atoms, 800 k-points): 25 s on 4 vCPUs (AMD EPYC)."]}}